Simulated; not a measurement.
{"formula": "Cs3CePm2S6", "space_group": "C2/m", "property": "band gap", "method": {"name": "HSE06, without phonons or spin–orbit coupling", "program": "our DFT code", "known_error": "We have no test on such magnets, and in our tests on 44 magnetic insulators of 3d metals HSE06 missed the measured gap by 0.7 eV on average."}, "notes": ["Real 4f levels can lie within the gap, and absorb light below it.", "Coordinates of k are in the reciprocal axes of the conventional cell.", "The remaining notes are on the crystal's structure and ground state.", "Pm is calculated as trivalent, with its 4f electrons held in the core, so their moment and levels are left out. Its PAW file is pslibrary's, regenerated with an added f projector that was set by agreement with VASP.", "r²SCAN leaves the 4f electron of trivalent Ce at the Fermi level, which can make an insulator a metal. A partly filled 4f shell has several states in r²SCAN, and a calculation can end in one that is up to 0.1 eV per atom above the lowest.", "r²SCAN+rVV10 can choose the wrong magnetic order, or give one to a crystal that really has none."], "caution": "The crystal's structure or ground state is in some doubt; see the notes after the results.", "values": {"band_gap_eV": 2.75, "gap_type": "direct", "valence_top_at": "zone-boundary point k = (0, 1, 0)", "conduction_bottom_at": "zone-boundary point k = (0, 1, 0)", "least_direct_gap_eV": 2.75}, "structure": {"cell": {"a": 7.276, "b": 12.603, "c": 8.403, "beta": 106.78}, "sites": [["Cs", "2a", 0, 0, 0], ["Cs", "4g", 0, 0.3337, 0], ["Ce", "2d", 0, 0.5, 0.5], ["Pm", "4h", 0, 0.1667, 0.5], ["S", "4i", 0.2262, 0, 0.6874], ["S", "8j", 0.2307, 0.3318, 0.6876]], "relaxed_in": "r²SCAN+rVV10", "starting_structure": "a calculated one from the Alexandria database"}, "ground_state": {"method": "r²SCAN+rVV10", "program": "our DFT code", "energy_above_hull_meV_per_atom": 3, "band_gap_eV": 0.57, "magnetic_order_without_the_4f_moments_of_Pm": "ferromagnetic", "kind_of_order_is_decided_in_this_method": false}, "notes_on_the_results": {"notes": ["Both edges belong to the majority spin.", "The remaining notes are on the crystal's structure and ground state.", "The magnetic order is undecided, since the lowest states are too close to rank with confidence. The spins lie 7.3 Å or more apart and hardly couple, so they would be paramagnetic at all but the lowest temperatures."]}, "run_times": {"this_property": ["Our DFT code, HSE06 single point with band energies (12 atoms, 3×3×3 k-mesh, bands at 5 k-points, spin-polarised): 6.5 min on 16 vCPUs (Intel Xeon)."]}}